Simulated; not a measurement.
{"formula": "Ac2MgZrO6", "space_group": "P2_1/c", "property": "relaxed structure and formation energy", "method": {"name": "r²SCAN", "program": "dft", "known_error": "On oxides and halides in our tests, it missed measured formation enthalpies by 0.07 eV per atom and volumes by 1% on average."}, "notes": ["A learned potential took the relaxation's first steps, and DFT finished it. No distortion of lower symmetry was looked for, except any that an order of spins or orbitals brings, so the crystal may be unstable against one.", "The values with spin–orbit coupling rest on a further run, with no atom moved. All the others leave it out.", "The hull is built from a list of measured and predicted phases of these elements, in the same method. Most of those were relaxed by a learned potential and then loosely by DFT, which in a few left the potential's cell as it was.", "In our tests the cohesive energies of 22 transition metals missed by 0.4 eV per atom on average, and a compound carries its elements' errors in proportion.", "A label such as O1 counts that element's sites, in the structure's order.", "Through its 6 O, Mg shares faces with 2 Ac, edges with 6 Ac, and corners with 6 Zr. Through its 9 O, Ac shares faces with 1 Mg and 1 Zr, edges with 3 Mg, 6 Ac and 3 Zr, and corners with 6 Ac. Through its 6 O, Zr shares faces with 2 Ac, edges with 6 Ac, and corners with 6 Mg.", "Our list of phases has no other structure of this formula, so none was compared.", "Actinium has no stable isotope, so this crystal is radioactive.", "The gap in r²SCAN is typically 20 to 30% too narrow, by our tests."], "values": {"formation_energy_eV_per_atom": -3.594, "energy_above_hull_meV_per_atom": 0, "cohesive_energy_eV_per_atom": 6.74, "band_gap_eV": 5.1, "gap_is_direct": true, "least_direct_gap_eV": 5.1, "density_g_per_cm3": 7.99, "volume_Å3_per_atom": 13.84, "magnetic_order": "none", "formation_energy_with_spin_orbit_eV_per_atom": -3.59, "band_gap_with_spin_orbit_eV": 5.05, "least_direct_gap_with_spin_orbit_eV": 5.05, "dimensions_of_bonding": 3, "is_polar": false, "nearest_neighbours_Å": {"Zr–O": 2.09, "Mg–O": 2.1, "Ac–O": 2.51}, "neighbours": {"Mg": "6 O (2 at 2.10 and 4 at 2.11 Å) [MgO₆ octahedron]", "Ac": "9 O at 2.51 to 3.22 Å [1 more O at 3.32 Å]", "Zr": "6 O (4 at 2.09 and 2 at 2.10 Å) [ZrO₆ octahedron]", "O1": "1 Zr at 2.09 Å, 1 Mg at 2.11 Å and 3 Ac (1 at 2.54, 1 at 2.78 and 1 at 2.92 Å)", "O2": "1 Zr at 2.10 Å, 1 Mg at 2.10 Å and 3 Ac (1 at 2.54, 1 at 2.77 and 1 at 2.94 Å)", "O3": "1 Zr at 2.09 Å, 1 Mg at 2.11 Å and 3 Ac (1 at 2.51, 1 at 2.68 and 1 at 3.22 Å)"}, "shortest_distances_of_other_pairs_Å": {"Mg–Ac": 3.42, "Ac–Zr": 3.43}, "lowest_mixture_of_other_formulas": [{"formula": "Ac2Zr2O7", "space_group": "Fd-3m", "share_of_atoms": 0.55, "formation_energy_eV_per_atom": -3.772, "structure_is_by_analogy": true}, {"formula": "Ac2O3", "space_group": "P-3m1", "share_of_atoms": 0.25, "formation_energy_eV_per_atom": -3.6, "structure_is_from": "the Materials Project"}, {"formula": "MgO", "space_group": "Fm-3m", "share_of_atoms": 0.2, "formation_energy_eV_per_atom": -2.973, "structure_is_from": "the Materials Project"}], "energy_above_that_mixture_meV_per_atom": -25}, "structure": {"cell": {"a": 5.802, "b": 5.817, "c": 10.036, "beta": 125.19}, "sites": [["Mg", "2a", 0, 0, 0], ["Ac", "4e", 0.2424, 0.029, 0.7491], ["Zr", "2d", 0.5, 0, 0.5], ["O", "4e", 0.1772, 0.2159, 0.4595], ["O", "4e", 0.2415, 0.7174, 0.4579], ["O", "4e", 0.328, 0.0182, 0.2508]], "relaxed_in": "r²SCAN", "before_relaxation": {"source": "a calculated one from the Alexandria database", "space_group": "P2_1/c", "cell": {"a": 5.841, "b": 5.887, "c": 10.114, "beta": 125.12}, "sites": [["Mg", "2a", 0, 0, 0], ["Ac", "4e", 0.2406, 0.0353, 0.749], ["Zr", "2d", 0.5, 0, 0.5], ["O", "4e", 0.1695, 0.2116, 0.4559], ["O", "4e", 0.2416, 0.7136, 0.4537], ["O", "4e", 0.335, 0.0241, 0.2508]]}}, "notes_on_the_results": {"notes": ["The formation energy is relative to hcp Mg, fcc Ac, ω-Zr (lower in r²SCAN than its usual form) and O₂ molecules.", "The relaxed crystal is itself among the listed phases, one from Alexandria.", "No moments survive from a start with parallel spins.", "The band gap is direct, at Γ."]}, "run_times": {"relaxation_and_ground_state": ["The learned potential PET-MAD, first guess at the structure, which DFT may not use (20 atoms): 19 s on 4 vCPUs (AMD EPYC).", "r²SCAN single point, 2 runs (20 atoms): 18 s (24 k-points) and 71 s (36 k-points, spin-polarised) on 4 vCPUs (Intel Xeon).", "r²SCAN single point (20 atoms, 150 k-points): 19 s on 16 vCPUs (Intel Xeon).", "r²SCAN relaxation (20 atoms, 36 k-points, 9 steps): 58 s on 16 vCPUs (Intel Xeon).", "r²SCAN single point with band energies (20 atoms, 36 k-points, bands at 96 k-points): 38 s on 16 vCPUs (Intel Xeon).", "r²SCAN single point with band energies (20 atoms, 36 k-points, bands at 21 k-points): 51 s on 4 vCPUs (Intel Xeon).", "r²SCAN+SOC single point with band energies (20 atoms, 24 k-points, bands at 11 k-points): 79 s on 16 vCPUs (Intel Xeon).", "Together these used 62 vCPU-minutes."]}}